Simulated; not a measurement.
{"formula": "TlGaTe2", "space_group": "I4/mcm", "property": "sound speeds, the Debye temperature, and rough estimates of the thermal conductivity", "method": {"name": "Christoffel's equation for sound, starting from the crystal as relaxed in revTPSS", "program": "VASP 6.6.1", "run_in": "revTPSS", "by_quantity": ["Debye temperature, longitudinal speed of sound, transverse speed of sound: revTPSS, from the elastic constants"], "in_general": "The elastic constants, from strained cells in the ground state's own method, give the speeds and the Debye temperature. Cahill's model gives the conductivity of a glass, and Slack's formula a rough one for the crystal, with no scattering calculated and the anharmonicity guessed from Poisson's ratio. In our test on 51 measured crystals, with r²SCAN's elastic constants, Slack's was typically off by a factor of 2.6, either way. The ground state's own program gives the stresses. Our own scripts fit the elastic constants to them, and apply the published formulas."}, "values": {"longitudinal_sound_speed_of_a_polycrystal_in_km/s": 2.61, "shear_sound_speed_of_a_polycrystal_in_km/s": 1.55, "Debye_mean_of_the_sound_speeds_in_km/s": 1.7, "highest_sound_speed_in_any_direction_in_km/s": 3.07, "lowest_sound_speed_in_any_direction_in_km/s": 1.3, "acoustic_impedance_of_a_polycrystal_in_MRayl": 19.0, "Debye_temperature_from_the_elastic_constants_in_K": 163, "least_lattice_thermal_conductivity_at_300_K_by_Cahill's_model_in_W/(m_K)": 0.32, "lattice_thermal_conductivity_at_300_K_by_Slack's_formula_in_W/(m_K)": 2.4}, "structure": {"cell": {"a": 8.41, "c": 6.825}, "sites": [["Tl", "4a", 0, 0, 0.25], ["Ga", "4b", 0, 0.5, 0.25], ["Te", "8h", 0.1719, 0.6719, 0]], "relaxed_in": "revTPSS", "starting_structure": "a measured one from the Crystallography Open Database"}, "notes_on_the_results": {"notes": ["Sound, from the elastic constants by VASP's revTPSS: in a polycrystal 2.61 km/s lengthwise and 1.55 in shear, from a bulk modulus of 26.5 GPa, a shear modulus of 17.4 GPa and a density of 7.28 g/cm³. Its acoustic impedance is 19.0 MRayl.", "The three waves' speeds in km/s are 2.37, 1.67 and 1.40 along a; 3.07, 1.67 and 1.67 along c. Over all directions they range from 1.30 to 3.07.", "Debye temperature: 163 K, from a mean speed of 1.70 km/s, which is over the single crystal's directions and weights the slowest waves most.", "Cahill's model gives 0.32 W/(m K) at 300 K for the conductivity that its lattice would have as a glass, which is roughly the least that it could have.", "Slack's formula gives 2.4 W/(m K) at 300 K, for 8 atoms in the primitive cell and a Grüneisen parameter of 1.41, which is only guessed from Poisson's ratio, 0.23. No scattering of phonons was calculated."]}, "run_times": {"this_calculation": ["The learned potential PET-OMat, finite-difference Hessian to precondition DFT's relaxation, 4 runs (8 atoms): 10 to 12 s each on 4 vCPUs (Intel Xeon), summing to 44 s.", "VASP, revTPSS relaxation in a fixed cell for the elastic constants, 4 runs (8 atoms, 10×10×10 k-mesh, 3 steps): 7.0 to 14 min each on 32 vCPUs, summing to 43 min.", "Together these used 23 vCPU-hours."]}}